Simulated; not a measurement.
{"formula": "CoRuIr6", "space_group": "P4/mmm", "property": "orbital make-up of the electronic states", "method": {"name": "r²SCAN, with Löwdin's projections of the states", "program": "our DFT code", "known_error": "In our tests on 61 crystals, our DFT code and VASP agreed within 0.05 eV on a centre and 1 point on a share nine times in ten, but another choice of orbitals often changes a share by 10 to 60% of itself, and typically moves a centre by 0.1 eV, or by 0.3 for an early metal's d and 0.7 for a metal's p."}, "notes": ["Our DFT code projects the states on free atoms' orbitals, made orthogonal by Löwdin's method, and our own script averages over energy, so counts and shares are approximate.", "A shell's centre is the mean energy of the middle 80% of its filled states, over all its element's atoms, and its marks are the means around their 10% and 90% points. Its count includes its share of the bonds, so a formally empty shell has one too.", "Energies are from the Fermi level, and states are counted down to −12 eV. A shell may have gaps between its marks, so its centre is a mean and needn't be a level. Weight in a distant band can pull a mark far out, and the centre too.", "Densities of states are of both spins, and are converged to about 5%, except beside narrow peaks and in dips. Those at the Fermi level are averaged over about 0.1 eV, so beside a steep edge they take in its tail.", "The rest of the states lies in shells that aren't named, such as most elements' outer s, or in no orbital, as between the atoms. Most metals' empty p shells aren't projected on, so their neighbours' counts and shares take in part of that weight.", "These states are calculated without spin–orbit coupling, which would split Ir 5d.", "The remaining notes are on the crystal's structure and ground state.", "r²SCAN puts the magnetic metals Cr, Fe and Co too low in energy beside many of their compounds, so one that has been made can seem unstable, most of all where that element is among its competing phases.", "r²SCAN can give a metal moments that are too large, or that the real one lacks, and can choose the wrong order."], "structure": {"cell": {"a": 3.808, "c": 7.604}, "sites": [["Co", "1a", 0, 0, 0], ["Ru", "1b", 0, 0, 0.5], ["Ir", "1c", 0.5, 0.5, 0], ["Ir", "1d", 0.5, 0.5, 0.5], ["Ir", "4i", 0, 0.5, 0.2495]], "relaxed_in": "r²SCAN", "starting_structure": "a calculated one from the Alexandria database"}, "values": {"filled_shells": {"Co 3d": {"electrons_per_atom": 7.6, "centre_eV": -2.78, "lower_mark_eV": -5.2, "upper_mark_eV": -0.6}, "Ru 4d": {"electrons_per_atom": 7.2, "centre_eV": -3.49, "lower_mark_eV": -6.7, "upper_mark_eV": -0.7}, "Ir 5d": {"electrons_per_atom": 7.8, "centre_eV": -3.79, "lower_mark_eV": -6.6, "upper_mark_eV": -0.9}}, "states_at_the_fermi_level_per_eV_per_atom": 0.75, "mean_states_per_eV_per_atom_in_ranges_from_the_fermi_level": {"−1.5 to 0 eV": 1.07, "−0.3 to 0 eV": 0.91, "0 to 0.3 eV": 0.75, "0 to 1.5 eV": 1.06}, "shares_at_the_fermi_level_percent": {"Ir 5d": 65, "Co 3d": 15, "Ru 4d": 13, "the rest": 6}, "states_at_the_fermi_level_per_eV_per_atom_of_its_element": {"Co 3d": 0.93, "Ru 4d": 0.8, "Ir 5d": 0.65}}, "ground_state": {"method": "r²SCAN", "program": "our DFT code", "energy_above_hull_meV_per_atom": 9, "magnetic_order": "antiferromagnetic"}, "notes_on_the_results": {"notes": ["Within 1.5 eV of the Fermi level the density of states, per eV and atom and averaged over about 0.1 eV, is highest (1.42) at +1.15 eV. Within 1.5 eV of the Fermi level it is lowest (0.73) at +0.05 eV."]}, "run_times": {"this_property": ["Our DFT code, r²SCAN single point with density of states (16 atoms, 225 k-points, 1,377-point k-mesh for the density of states, spin-polarised): 81 s on 16 vCPUs (AMD EPYC)."]}}